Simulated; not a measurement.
{"formula": "YSc2Pt3", "space_group": "P4/mmm", "property": "relaxed structure and formation energy", "method": {"name": "r²SCAN", "program": "our DFT code", "known_error": "On alloys and other crystals with few anions or none in our tests, it missed measured formation enthalpies by 0.05 eV per atom and volumes by 1.5% on average. Its competing phases and elements may have used any of our builds. Put on one zero, their energies agreed within 0.13 meV per atom in nine of ten, but about one magnetic run in fifty ended in another state."}, "notes": ["A learned potential took the relaxation's first steps, and DFT finished it. No distortion of lower symmetry was looked for, except any that an order of spins or orbitals brings, so the crystal may be unstable against one.", "The values with spin–orbit coupling rest on a further run, with no atom moved. All the others leave it out. In our tests on six compounds, our DFT code and VASP differed by 0.01 eV per atom on average in the coupling's effect on the formation energy.", "The hull is built from a list of measured and predicted phases of these elements, in the same method. Most of those were relaxed by a learned potential and then loosely by DFT, which in a few left the potential's cell as it was.", "In our tests the cohesive energies of 22 transition metals missed by 0.4 eV per atom on average, and a compound carries its elements' errors in proportion.", "The states at the Fermi level are averaged over about 0.1 eV.", "A label such as Pt1 counts that element's sites, in the structure's order.", "The formation energy is relative to hcp Y (ferromagnetic in r²SCAN, unlike the real metal; the moments lower that metal by about 40 meV per Y atom), hcp Sc (ferromagnetic in r²SCAN, unlike the real metal; the moments lower that metal by about 40 meV per Sc atom) and fcc Pt.", "Our list of phases has no other structure of this formula, so none was compared."], "structure": {"cell": {"a": 3.335, "c": 10.146}, "sites": [["Y", "1a", 0, 0, 0], ["Sc", "2g", 0, 0, 0.3403], ["Pt", "1d", 0.5, 0.5, 0.5], ["Pt", "2h", 0.5, 0.5, 0.1902]], "relaxed_in": "r²SCAN", "before_relaxation": {"source": "a calculated one from the Alexandria database", "space_group": "P4/mmm", "cell": {"a": 3.323, "c": 10.353}, "sites": [["Y", "1a", 0, 0, 0], ["Sc", "2g", 0, 0, 0.3398], ["Pt", "1d", 0.5, 0.5, 0.5], ["Pt", "2h", 0.5, 0.5, 0.1905]]}}, "values": {"formation_energy_eV_per_atom": -1.29, "energy_above_hull_meV_per_atom": 44, "cohesive_energy_eV_per_atom": 6.16, "band_gap_eV": 0.0, "states_at_fermi_level_per_eV_per_atom": 0.57, "unenhanced_sommerfeld_coefficient_mJ_per_K2_per_mol_of_atoms": 1.34, "density_g_per_cm3": 11.25, "volume_Å3_per_atom": 18.8, "magnetic_order": "none", "formation_energy_with_spin_orbit_eV_per_atom": -1.264, "band_gap_with_spin_orbit_eV": 0.0, "states_at_fermi_level_with_spin_orbit_per_eV_per_atom": 0.6, "dimensions_of_bonding": 3, "is_polar": false, "nearest_neighbours_Å": {"Sc–Pt": 2.81, "Y–Pt": 3.05}, "neighbours": {"Y": "8 Pt at 3.05 Å, 4 Y at 3.33 Å and 2 Sc at 3.45 Å", "Sc": "8 Pt (4 at 2.81 and 4 at 2.86 Å), 5 Sc (1 at 3.24 and 4 at 3.33 Å) and 1 Y at 3.45 Å", "Pt1": "8 Sc at 2.86 Å and 6 Pt (2 at 3.14 and 4 at 3.33 Å)", "Pt2": "4 Sc at 2.81 Å, 4 Y at 3.05 Å and 5 Pt (1 at 3.14 and 4 at 3.33 Å)"}, "lowest_mixture_of_other_formulas": [{"formula": "YScPt2", "space_group": "Cmcm", "share_of_atoms": 0.667, "formation_energy_eV_per_atom": -1.342, "structure_is_from": "our own calculations"}, {"formula": "ScPt", "space_group": "Cmcm", "share_of_atoms": 0.333, "formation_energy_eV_per_atom": -1.32, "structure_is_from": "OQMD"}], "energy_above_that_mixture_meV_per_atom": 44}, "notes_on_the_results": {"notes": ["The ScPt in the mixture lies 15 meV per atom below a measured form, which is in space group Pm-3m (COD 1523662).", "No lower state came from starting with parallel or opposed spins."]}, "run_times": {"relaxation_and_ground_state": ["The learned potential PET-MAD, first guess at the structure, which DFT may not use (6 atoms): 13 s on 4 vCPUs (AMD EPYC).", "Our DFT code, r²SCAN single point, 11 runs: from 6 s (6 atoms, 288 k-points, light settings) to 38 s (12 atoms, 144 k-points, spin-polarised, light settings) on 4 vCPUs (AMD EPYC), summing to 3.0 min.", "Our DFT code, r²SCAN relaxation (6 atoms, 324 k-points, 5 steps): 14 s on 4 vCPUs (AMD EPYC).", "Our DFT code, r²SCAN single point with band energies (6 atoms, 392 k-points, bands at 196 k-points): 17 s on 4 vCPUs (AMD EPYC).", "Our DFT code, r²SCAN single point with density of states (6 atoms, 144 k-points, 1,152-point k-mesh for the density of states): 11 s on 4 vCPUs (AMD EPYC).", "Our DFT code, r²SCAN+SOC single point with density of states (6 atoms, 144 k-points, 1,152-point k-mesh for the density of states): 14 s on 16 vCPUs (AMD EPYC).", "Together these used 20 vCPU-minutes."]}}